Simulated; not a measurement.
{"formula": "Nb2SiTe4", "space_group": "P2_1/c", "property": "point defect", "of": {"defect": "O on Te's site", "site": ["Te", "4e", 0.1156, 0.733, 0.8808]}, "method": {"name": "r²SCAN+rVV10 supercell at one k-point, searched from several starting structures in PBEsol, corrected for its size, and set against HSE06's band edges", "program": "VASP 6.6.1, with our DFT code for the band edges and the permittivity, and pydefect 0.10.1 for the correction"}, "notes": ["O₂ is taken as no richer than at 1000 K and 1 bar, and all else is at 0 K.", "An electron that might trap itself beside it wasn't sought. Only the nearest neighbours are listed, so longer bonds may be left out."], "caution": "Some of these results are doubtful; see the notes after them.", "values": {"host_band_gap_eV": 0.38, "stable_charges": [0], "transition_levels": [], "formation_energy_with_fermi_level_at_valence_band_top_eV": {"0": 2.74}, "formation_energy_with_fermi_level_in_mid_gap_eV": 2.74, "growth_for_these_energies": {"favours_the_defect": "most", "chemical_potentials_from_elements_at_0_K_eV": {"O": -4.25, "Te": -0.23}, "in_equilibrium_with": ["solid Nb₃SiTe₆ from the Materials Project", "solid SiO₂ from the Materials Project", "solid Nb₄SiTe₄ from the Materials Project"]}}, "structure": {"cell": {"a": 6.36, "b": 7.924, "c": 15.003, "beta": 106.88}, "sites": [["Nb", "4e", 0.1466, 0.0367, 0.2497], ["Nb", "4e", 0.3536, 0.7124, 0.2501], ["Si", "4e", 0.2499, 0.1255, 0.7503], ["Te", "4e", 0.0631, 0.2347, 0.881], ["Te", "4e", 0.1156, 0.733, 0.8808], ["Te", "4e", 0.3845, 0.5176, 0.6188], ["Te", "4e", 0.4362, 0.017, 0.6193]], "relaxed_in": "r²SCAN+rVV10", "starting_structure": "a calculated one from the Materials Project"}, "ground_state": {"method": "r²SCAN+rVV10", "program": "our DFT code", "energy_above_hull_meV_per_atom": 0, "magnetic_order": "none"}, "notes_on_the_results": {"notes": ["Charges from +2 to −2 were calculated, in a supercell of 56 atoms whose images lie 10.2 Å apart. There, at one mean-value k-point, away from Γ, VASP relaxed 18 defect structures with PBEsol, and then, with r²SCAN+rVV10, the best at each charge that the defect held. A relaxation stops, often at its first step in the second functional, once it is predicted to gain under 4 meV more in the first or 8 meV in the second, and that gain is counted. One that runs out of steps may have up to 50 meV left. The size correction (after Kumagai and Oba) uses a static permittivity of 9 to 23 by axis, from our DFT code's perturbation theory with r²SCAN. That functional gives this crystal a direct gap of only 0.41 eV, so the permittivity is a rough one, from a coarse k-mesh that avoids the points of high symmetry. Of three sites it is on the one that is lowest at a charge of 0, by 0.01 and 0.02 eV in PBEsol. Its other charges were started only there, and on another site its levels may differ. Of the four sites that Te has, only three were calculated.", "Aligned by the mean electrostatic potential, HSE06's valence-band top lies 0.13 eV below r²SCAN+rVV10's, and its conduction-band bottom 0.06 eV above r²SCAN+rVV10's, whose gap is 0.19 eV with the supercell's settings. These values leave out spin–orbit coupling, which hardly changes the ground state's gap. Unless it is said below, a deep level stays put while those edges move, so its depth changes by that edge's shift.", "The defect is neutral at every Fermi level, with no level in the gap.", "At a charge of 0, it has 1 Si at 1.84 Å and 3 Nb at 2.32 to 2.42 Å, where Te had 1 Si at 2.71 Å and 3 Nb at 2.84 to 2.95 Å, and lies 1.0 Å off the site.", "The remaining notes are on the crystal's structure and ground state.", "The ground state's band edges weren't searched for again with spin–orbit coupling, so its gap with that may be too wide.", "In r²SCAN+rVV10, a gap as narrow as this crystal's is often half the real one, or less."], "on_the_method": {"known_error": "This sort of defect wasn't checked systematically, but donors' levels deeper than 0.1 eV were 0.4 eV from measured ones on average, and anion vacancies' 0.6 eV; formation energies were 0.5 eV off for Schottky and Frenkel pairs, nearly all in halides, and a like calculation of neutral oxygen vacancies was 0.8 eV off."}}, "run_times": {"this_property": ["Our DFT code, r²SCAN single point (28 atoms, 18 k-points): 20 s on 4 vCPUs (AMD EPYC).", "Our DFT code, r²SCAN single point (28 atoms, 60 k-points): 23 s on 16 vCPUs (AMD EPYC).", "Our DFT code, r²SCAN single point with band energies, 2 runs (28 atoms, 36 k-points): 29 s (bands at 26 k-points) and 50 s (bands at 92 k-points) on 16 vCPUs (AMD EPYC).", "Our DFT code, HSE06 single point with band energies, 3 runs (28 atoms, 16 k-points): from 5.5 min (bands at 3 k-points) to 8.8 min (bands at 9 k-points) on 32 vCPUs (AMD EPYC), summing to 23 min.", "Our DFT code, HSE06 single point (28 atoms, 16 k-points): 3.8 min on 32 vCPUs (AMD EPYC).", "Our DFT code, r²SCAN single point with band energies (28 atoms, 30 k-points, bands at 4 k-points): 14 s on 16 vCPUs (AMD EPYC).", "Our DFT code, r²SCAN DFPT permittivity and Born charges with their ground state (28 atoms, 18 k-points): 17 min on 16 vCPUs (AMD EPYC).", "Our DFT code, r²SCAN DFPT Γ-point phonons with their ground state (28 atoms, 18 k-points): 2.8 h on 16 vCPUs (AMD EPYC).", "pydefect, finite-size charge corrections, 13 runs: 2 to 3 s each on 4 vCPUs (AMD EPYC), summing to 34 s.", "Its runs, timed or not, include those on the perfect crystal, and any on an element, but not those behind its hull of competing phases."]}}